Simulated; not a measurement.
{"formula": "Na3Ga(PO4)2", "space_group": "P-1", "property": "elastic stiffness", "method": {"name": "r²SCAN, from the stresses under strains of about 1% with the atoms relaxed, at 0 K", "program": "dft", "known_error": "In our tests of r²SCAN on semiconductors and insulators without moments, the bulk modulus was typically 6% from the measured one (167 crystals), and the shear modulus 4%, mostly too high (57)."}, "notes": ["The constants are the independent ones, in Voigt's notation, with x along a and y in the plane of a and b.", "The first three moduli are a polycrystal's, as Hill's means of Reuss's and Voigt's bounds, and they give the sound speeds and the Debye temperature. The hydrostatic bulk modulus is a single crystal's, in the limit of zero pressure. The minimum conductivity is Cahill's estimate of what vibrations alone would carry in the same solid fully disordered, at high temperature, and isn't the crystal's.", "An elastically stable crystal can still have unstable vibrations.", "The remaining notes are on the crystal's structure and ground state.", "The gap in r²SCAN is typically 20 to 30% too narrow, by our tests."], "values": {"bulk_modulus_GPa": 52.8, "shear_modulus_GPa": 29.1, "young_modulus_GPa": 73.8, "poisson_ratio": 0.27, "elastically_stable": true, "elastic_constants_GPa": {"C11": 88.0, "C12": 28.8, "C13": 37.1, "C22": 106, "C23": 32.4, "C33": 91.3, "C44": 26.2, "C55": 38.5, "C66": 24.5, "C14": 1.9, "C15": 9.9, "C16": -7.6, "C24": -2.8, "C25": -2.8, "C26": 0.3, "C34": 1.4, "C35": 11.1, "C36": 0.3, "C45": -1.9, "C46": 2.0, "C56": -1.1}, "density_g_per_cm3": 3.22, "hydrostatic_bulk_modulus_GPa": 52.0, "bulk_modulus_bounds_GPa": [52.0, 53.5], "shear_modulus_bounds_GPa": [28.0, 30.3], "universal_anisotropy_index": 0.43, "bulk_over_shear_modulus": 1.81, "young_moduli_along_x_y_z_GPa": [66.5, 88.2, 69.1], "linear_compressibilities_along_x_y_z_per_TPa": [7.48, 5.34, 6.43], "longitudinal_sound_speed_km_per_s": 5.34, "transverse_sound_speed_km_per_s": 3.01, "mean_sound_speed_km_per_s": 3.35, "debye_temperature_K": 434, "minimum_lattice_thermal_conductivity_W_per_m_K": 1.2}, "structure": {"cell": {"a": 8.79, "b": 8.865, "c": 9.233, "alpha": 89.29, "beta": 70.77, "gamma": 87.86}, "sites": [["Na", "2i", 0.0575, 0.076, 0.3219], ["Na", "2i", 0.073, 0.6624, 0.3872], ["Na", "2i", 0.1016, 0.2035, 0.9117], ["Na", "2i", 0.3078, 0.4103, 0.5709], ["Na", "2i", 0.3397, 0.7482, 0.6148], ["Na", "2i", 0.3517, 0.2622, 0.1852], ["Ga", "2i", 0.2518, 0.5797, 0.0125], ["Ga", "2i", 0.4759, 0.0785, 0.7472], ["P", "2i", 0.0315, 0.6007, 0.7897], ["P", "2i", 0.2798, 0.0975, 0.5139], ["P", "2i", 0.2863, 0.9101, 0.0496], ["P", "2i", 0.4668, 0.5755, 0.2353], ["O", "2i", 0.0353, 0.5578, 0.1442], ["O", "2i", 0.0996, 0.2772, 0.1542], ["O", "2i", 0.102, 0.5847, 0.6154], ["O", "2i", 0.1124, 0.8834, 0.1428], ["O", "2i", 0.1793, 0.2197, 0.4656], ["O", "2i", 0.1747, 0.6356, 0.8464], ["O", "2i", 0.2032, 0.9451, 0.5371], ["O", "2i", 0.2971, 0.0201, 0.9142], ["O", "2i", 0.3103, 0.157, 0.6599], ["O", "2i", 0.3176, 0.5305, 0.1943], ["O", "2i", 0.374, 0.7582, 0.9815], ["O", "2i", 0.3704, 0.986, 0.1512], ["O", "2i", 0.3806, 0.4123, 0.9093], ["O", "2i", 0.4272, 0.7338, 0.3113], ["O", "2i", 0.4521, 0.0864, 0.3862], ["O", "2i", 0.4965, 0.4605, 0.3464]], "relaxed_in": "r²SCAN", "starting_structure": "a measured one from the Crystallography Open Database"}, "ground_state": {"method": "r²SCAN", "program": "dft", "energy_above_hull_meV_per_atom": 0, "magnetic_order": "none"}, "run_times": {"this_property": ["r²SCAN relaxation in a fixed cell for the elastic constants, 13 runs (56 atoms, 36 k-points): from 35 s to 1.8 min (both of those: 6 steps) on 16 vCPUs, summing to 14 min."]}}